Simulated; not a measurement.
{"formula": "TbTmGeCl2", "space_group": "P3m1", "property": "refractive index and optical absorption", "method": {"name": "r²SCAN+rVV10 by independent particles, moved to HSE06's gap, without excitons, local fields, phonons or spin–orbit coupling", "program": "our DFT code", "known_error": "We have no test with 4f electrons held in the core, and in our tests on 54 other crystals with direct gaps over 1.2 eV, it missed the refractive index measured below the gap by 3% on average."}, "notes": ["Local fields would lower the index and the absorption most for light polarised perpendicular to its layers. In our tests on four layered semiconductors, that index less the one within the layers was 0.2 to 0.6 too high, so a large birefringence may be half the real one, and a small one many times too small or of the wrong sign. The 4f electrons of Tb and Tm are held in the core, so every transition from or to them is missing, and the real crystal can absorb light below these onsets.", "The onsets share the error of HSE06's gap. In our tests on six semiconductors with 4f electrons in the core, HSE06's gap was narrower than the measured one, mostly an edge of absorption, by 0.35 eV on average and by up to 0.6.", "The remaining notes are on the crystal's structure and ground state.", "Tb and Tm are calculated as trivalent, with their 4f electrons held in the core, so those moments and levels are left out. Their PAW files are pslibrary's, regenerated with an added f projector that was set by agreement with VASP.", "Tm's empty 4f level may really lie below the conduction band, and narrow the gap. Tm is really divalent in salts such as its diiodide, but is held trivalent here. So this crystal may really lie above a mixture that holds Tm²⁺."], "caution": "The crystal's structure or ground state is in some doubt; see the notes after the results.", "values": {"refractive_index_at_long_wavelengths": 3.44, "electronic_permittivity": 11.9, "refractive_index_at_589_nm": 2.32, "refractive_index_at_589_nm_by_polarisation": {"across c": 2.18, "along c": 3.15}, "birefringence_at_long_wavelengths": 1.132, "birefringence_at_589_nm": 0.971, "abbe_number": null, "onset_of_direct_absorption_at_1_per_μm_eV": 0.91, "onset_above_band_gap_eV": 0.55, "onset_of_direct_absorption_at_10_per_μm_eV": 0.97, "direct_absorption_at_589_nm_per_μm": 38, "efficiency_of_an_ideal_solar_cell_0.5_μm_thick_by_direct_absorption_percent": 5.9}, "structure": {"cell": {"a": 4.033, "c": 9.103}, "sites": [["Tb", "1a", 0, 0, 0], ["Tm", "1b", "1/3", "2/3", 0.3501], ["Ge", "1c", "2/3", "1/3", 0.1783], ["Cl", "1a", 0, 0, 0.516], ["Cl", "1b", "1/3", "2/3", 0.8271]], "relaxed_in": "r²SCAN+rVV10", "starting_structure": "a calculated one from the Open Quantum Materials Database"}, "ground_state": {"method": "r²SCAN+rVV10", "program": "our DFT code", "energy_above_hull_meV_per_atom": 0, "magnetic_order_without_4f_moments": "none"}, "notes_on_the_results": {"notes": ["Every transition is moved up by 0.26 eV, which makes the least direct gap 0.91 eV, as in HSE06. The band gap in HSE06 is 0.36 eV, and without phonons nothing is absorbed between the two.", "The transition across r²SCAN+rVV10's least direct gap, at M, is allowed: its Kane energy 2|p|²/m is 1.72 eV, as a mean over polarisations (2.6 across c and 0.00 along c).", "Some polarisation reaches 1 per μm at 0.91 eV, and at 1.66 eV all of them do, a spread of 0.75 eV. By axis, it is first reached at 0.91 eV across c and 1.66 eV along c.", "Up to 8 eV, the mean ε₂, smoothed by 0.1 eV, has peaks of 15 at 1.2 eV and 6.9 at 5.5 eV.", "Light of 589 nm lies above the direct gap, so the index there is the real part of a complex one, which we haven't tested and which can change fast with the wavelength. The mean index doesn't rise from 656 nm to 486, where it is 2.61 and 1.98, so it has no Abbe number.", "Sunlight (AM1.5G) offers 67.4 mA/cm² above the band gap of 0.36 eV, of which a film 500 nm thick on a mirror, with no reflection at its front, absorbs 52.1 by direct transitions. With only the radiative loss of a perfect absorber with that gap, a film's efficiency would be 5.9%.", "The remaining notes are on the crystal's structure and ground state.", "In r²SCAN+rVV10, a gap as narrow as this crystal's is often half the real one, or less."]}, "run_times": {"this_property": ["Our DFT code, HSE06 single point with band energies, 2 runs (5 atoms, 144 k-points): 79 s (bands at 2 k-points) and 1.9 min (bands at 6 k-points) on 16 vCPUs (Intel Xeon).", "Our DFT code, r²SCAN+rVV10 single point with independent-particle optics (5 atoms, 243 k-points, 59 bands, k·p interpolation between the k-points): 40 s on 4 vCPUs (Intel Xeon).", "Our DFT code, r²SCAN+rVV10 single point with independent-particle optics (5 atoms, 243 k-points, 1 k-point for the optics, 19 empty bands): 22 s on 4 vCPUs (Intel Xeon).", "Together these used 55 vCPU-minutes."]}}